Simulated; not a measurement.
{"material": "amorphous SiO₂/largely crystalline HfO₂ with an oxide layer of Tc", "family": "dipole layers between amorphous silica and largely crystalline hafnia", "design": {"dopant": "Tc", "codopant": null, "share": 50}, "added_cations_1e14_per_cm2": {"Tc": 7.26}, "method": "Learned potentials made this structure. NEP89 quenched the two films, and PET-MAD relaxed them, and then, with every mass set to 25 u, melted the middle of the stack at 5000 K, held it at 3200 K for 4.5 ps, cooled it to 1400 K in 9 ps and then to 100 K, and relaxed it. r²SCAN at 500 eV (PAW, Γ point, dipole correction) then relaxed it for up to 12 steps, towards 0.12 eV/Å. Atoms tagged 0 stayed where the potentials put them, and those tagged 2 moved as one body. The undoped stacks' and crystalline oxides' values were calculated beforehand in the DFT code, with the same PAW files. A threshold shift is the vacuum step of a blank, which is the same stack with a layer of HfO₂, less this stack's. In trials with Tc alone, no chain of bonds joined the silica to the hafnia in 8 of 11 cells. The shift of such a cell is that of two separate faces with the oxide between them, and not of a bonded gate stack.", "check_against_measurements": "This method missed its check: for six elements, differences between mean shifts were 0.32 V off, where 0.25 was allowed and predicting no change gives 0.44. That supports a large change's direction, and not its size. The other quantities are unchecked. No measured shift was compared for Tc.", "limits": "There is no silicon channel, gate metal or fixed charge, and the layer was put at the interface by hand. The potentials have no explicit long-range electrostatics. PET-MAD's energies favour large dipoles more than r²SCAN's do, so it probably exaggerates differences between layers. The slab's free faces can set its gap. The melt's height is fixed by an assumed volume for each oxide, which the added thickness mostly repeats.", "note": "This is one small glass. Its step scatters from glass to glass by 0.6 to 1.2 V, depending on the layer, so only the mean of many is a prediction. A state's shares are as the DFT code divides it among the atoms, and another division would give other shares.", "zero_of_the_shifts": "The blank only adds HfO₂ to HfO₂, which should shift nothing, yet its vacuum step lies 0.26 ± 0.05 V from that of the stack with no layer, for an unknown cause. So the zero of these shifts is unsure by about that much, and those from the blank were mostly more negative than the measured ones.", "r2SCAN": {"vacuum_step_hafnia_less_silica_eV": -1.024, "slab_gap_eV": 1.438, "highest_filled_state_shares": {"O": 0.95, "Si": 0.0, "Hf": 0.05, "Tc": 0.0}, "lowest_empty_state_shares": {"O": 0.48, "Si": 0.0, "Hf": 0.03, "Tc": 0.5}, "threshold_shift_V": -0.469, "largest_force_left_eV_per_angstrom": 0.111, "dopants": {"Tc": {"effective_coordination_number": 3.94, "oxygen_bond_angstrom": 1.728, "share_of_its_oxygens_on_Si": 0.0, "share_of_its_oxygens_on_Hf": 0.42}}, "Si_O_Si_bridges": 48, "oxygens_on_one_Si": 0, "O_O_bonds": 0}, "HSE06_on_that_structure": {"vacuum_step_hafnia_less_silica_eV": -1.026, "slab_gap_eV": 2.406}, "structure_from_the_learned_potentials": {"cell_angstrom": [10.5, 10.5, 32.0], "elements": "O Si Si O O Si Si O O Si O O Si O O O O O Si O O O O O O O O O Si O O Si O O O Si Si O O O Si O O O Si O O Si O O Si Si Si O Si O O O O Si O O Si Si Si O Si Si O O O O Hf Hf O Hf Hf O O O Hf Hf O O O O O O O O O O Hf O O O Hf Hf Hf O O O O O O Hf O Hf O O O O O O O O O Hf Hf Hf O O O Hf O O O Hf O O Hf Hf Hf O O Hf O O Hf O O Hf O Hf O O Tc O O O O O O O Tc O O Tc O O O O Tc O O O O O Tc O O O Tc O Tc O Tc O O O", "tags": "100010111110100100110000101010101110111100001000010111000110101000100110121112112212122212122221121221112221121211222221211111121211212222111122111111111111111111111111111111111111", "positions_angstrom": [[10.277, 0.081, 9.766], [2.773, 7.508, 5.882], [5.548, 6.995, 6.686], [3.584, 1.217, 7.628], [2.568, 1.408, 9.972], [3.217, 6.475, 8.393], [10.364, 5.027, 10.402], [2.865, 2.865, 12.083], [4.398, 10.08, 9.751], [4.6, 9.792, 11.363], [8.245, 2.529, 9.008], [2.497, 7.604, 7.482], [2.431, 1.364, 11.594], [8.548, 8.969, 5.724], [0.393, 4.509, 6.461], [10.313, 9.0, 11.922], [6.854, 7.806, 7.198], [10.115, 5.268, 8.824], [3.937, 1.042, 9.174], [4.444, 8.204, 11.716], [9.142, 8.653, 8.295], [6.147, 5.694, 5.925], [2.276, 0.732, 5.495], [8.913, 0.657, 7.262], [1.358, 4.466, 10.701], [10.33, 0.14, 5.117], [0.899, 0.978, 11.984], [8.212, 4.478, 7.168], [10.212, 0.021, 11.403], [4.796, 1.503, 5.345], [9.191, 4.032, 10.939], [2.027, 4.667, 6.415], [3.083, 6.814, 9.93], [8.742, 0.401, 11.924], [5.142, 2.066, 9.565], [0.05, 9.358, 8.715], [5.3, 3.674, 9.34], [3.473, 0.216, 12.12], [6.084, 10.294, 11.809], [1.918, 7.643, 12.034], [6.69, 4.342, 6.626], [7.545, 0.778, 5.001], [4.416, 7.71, 5.73], [2.776, 3.269, 6.005], [7.325, 0.62, 11.184], [5.593, 3.934, 7.768], [2.401, 5.958, 5.447], [9.656, 5.201, 7.277], [9.346, 6.672, 6.666], [7.195, 2.231, 11.408], [8.824, 0.057, 5.73], [2.89, 4.26, 11.232], [0.566, 7.802, 11.178], [0.835, 8.265, 9.632], [1.202, 10.078, 5.822], [2.55, 5.073, 7.903], [4.798, 6.534, 8.047], [10.206, 6.436, 11.178], [3.926, 4.224, 9.968], [6.364, 1.635, 5.758], [6.608, 4.303, 10.071], [6.475, 1.238, 7.34], [7.853, 3.313, 10.391], [3.366, 1.736, 6.112], [7.773, 1.135, 8.324], [0.888, 9.844, 7.413], [3.313, 7.048, 11.51], [8.456, 7.984, 6.99], [6.737, 3.186, 5.513], [3.455, 5.53, 12.104], [7.418, 0.199, 9.601], [1.851, 8.677, 5.229], [2.723, 0.559, 21.481], [4.599, 2.179, 26.573], [5.172, 2.135, 20.931], [6.442, 0.598, 21.717], [10.007, 5.892, 21.582], [2.848, 1.03, 26.997], [6.903, 3.306, 18.986], [2.04, 5.038, 16.853], [2.846, 10.096, 25.47], [6.351, 10.094, 25.468], [1.125, 7.08, 21.285], [4.599, 3.432, 24.991], [6.255, 2.015, 16.879], [6.351, 8.722, 26.938], [9.849, 8.721, 26.949], [8.11, 8.684, 24.986], [6.255, 6.396, 19.727], [2.847, 6.283, 26.998], [4.505, 0.38, 17.568], [4.599, 0.707, 25.182], [9.846, 4.841, 25.474], [8.098, 5.959, 25.178], [6.35, 1.03, 26.996], [2.82, 9.86, 23.297], [8.128, 8.385, 22.856], [4.598, 7.429, 26.57], [4.743, 3.287, 22.836], [1.091, 8.683, 24.986], [8.101, 3.434, 24.989], [8.14, 6.84, 21.423], [3.025, 2.091, 22.782], [6.35, 4.543, 23.453], [1.098, 0.71, 25.181], [2.845, 4.842, 25.476], [4.597, 5.956, 25.183], [9.856, 0.675, 21.737], [7.299, 4.522, 21.296], [6.35, 3.471, 26.944], [6.326, 1.991, 23.208], [8.101, 0.71, 25.178], [2.981, 9.037, 16.559], [9.892, 7.343, 23.083], [1.098, 3.432, 24.994], [2.844, 8.722, 26.938], [6.348, 6.281, 26.997], [8.101, 2.177, 26.572], [6.348, 4.843, 25.473], [5.161, 1.889, 18.92], [4.6, 8.682, 24.986], [6.92, 0.316, 14.756], [2.926, 4.578, 23.316], [4.541, 8.538, 22.834], [4.737, 4.798, 21.442], [1.422, 3.343, 18.848], [8.136, 1.836, 21.405], [8.1, 7.429, 26.569], [4.467, 7.186, 21.298], [9.844, 3.469, 26.948], [8.029, 3.238, 22.899], [1.107, 8.474, 22.862], [1.095, 7.43, 26.571], [8.108, 9.775, 21.386], [9.845, 6.278, 26.998], [9.849, 10.091, 25.472], [9.848, 1.026, 26.999], [1.096, 5.958, 25.182], [2.858, 5.923, 21.692], [1.024, 1.811, 21.31], [9.834, 9.86, 23.335], [1.166, 3.166, 22.831], [2.848, 3.472, 26.949], [1.098, 2.176, 26.576], [8.289, 0.062, 17.232], [6.382, 9.742, 23.334], [8.235, 10.173, 18.854], [3.292, 6.884, 14.691], [6.896, 5.203, 12.644], [8.692, 5.759, 14.631], [4.612, 10.057, 21.469], [6.65, 0.407, 19.438], [1.069, 9.853, 21.395], [1.499, 0.582, 17.535], [4.066, 7.7, 15.943], [7.528, 3.09, 14.535], [9.87, 2.131, 23.187], [7.288, 4.928, 14.251], [2.82, 7.341, 23.164], [2.587, 9.062, 19.196], [6.007, 5.446, 15.21], [2.809, 5.626, 19.5], [2.869, 10.257, 18.034], [3.289, 1.037, 19.516], [6.299, 7.256, 22.826], [9.678, 4.642, 23.171], [9.652, 0.411, 19.52], [8.321, 8.5, 18.918], [6.298, 6.006, 21.331], [7.745, 5.532, 17.541], [5.492, 8.385, 15.365], [9.347, 4.914, 19.758], [2.597, 4.393, 18.298], [9.216, 3.289, 17.478], [8.292, 4.261, 18.482], [4.391, 6.655, 17.235], [6.355, 1.826, 15.169], [4.106, 3.449, 18.112], [4.845, 2.044, 14.48], [1.161, 4.591, 21.462]]}, "structure_after_r2SCAN": {"cell_angstrom": [10.5, 10.5, 32.0], "elements": "O Si Si O O Si Si O O Si O O Si O O O O O Si O O O O O O O O O Si O O Si O O O Si Si O O O Si O O O Si O O Si O O Si Si Si O Si O O O O Si O O Si Si Si O Si Si O O O O Hf Hf O Hf Hf O O O Hf Hf O O O O O O O O O O Hf O O O Hf Hf Hf O O O O O O Hf O Hf O O O O O O O O O Hf Hf Hf O O O Hf O O O Hf O O Hf Hf Hf O O Hf O O Hf O O Hf O Hf O O Tc O O O O O O O Tc O O Tc O O O O Tc O O O O O Tc O O O Tc O Tc O Tc O O O", "tags": "100010111110100100110000101010101110111100001000010111000110101000100110121112112212122212122221121221112221121211222221211111121211212222111122111111111111111111111111111111111111", "positions_angstrom": [[10.285, 0.083, 9.762], [2.773, 7.508, 5.882], [5.548, 6.995, 6.686], [3.584, 1.217, 7.628], [2.569, 1.422, 9.968], [3.217, 6.475, 8.393], [10.366, 5.033, 10.4], [2.854, 2.876, 12.079], [4.398, 10.093, 9.735], [4.606, 9.803, 11.343], [8.243, 2.534, 9.001], [2.497, 7.604, 7.482], [2.434, 1.373, 11.588], [8.548, 8.969, 5.724], [0.393, 4.509, 6.461], [10.309, 9.001, 11.915], [6.854, 7.806, 7.198], [10.115, 5.268, 8.824], [3.937, 1.056, 9.172], [4.458, 8.212, 11.666], [9.142, 8.653, 8.295], [6.147, 5.694, 5.925], [2.276, 0.732, 5.495], [8.913, 0.657, 7.262], [1.358, 4.475, 10.701], [10.33, 0.14, 5.117], [0.907, 0.976, 11.978], [8.212, 4.478, 7.168], [10.216, 0.025, 11.399], [4.796, 1.503, 5.345], [9.19, 4.04, 10.94], [2.027, 4.667, 6.415], [3.071, 6.799, 9.931], [8.749, 0.403, 11.917], [5.142, 2.077, 9.57], [0.05, 9.358, 8.715], [5.3, 3.683, 9.344], [3.48, 0.225, 12.109], [6.086, 10.303, 11.802], [1.925, 7.657, 12.024], [6.69, 4.342, 6.626], [7.545, 0.778, 5.001], [4.416, 7.71, 5.73], [2.776, 3.269, 6.005], [7.329, 0.629, 11.189], [5.593, 3.934, 7.768], [2.401, 5.958, 5.447], [9.656, 5.201, 7.277], [9.346, 6.672, 6.666], [7.208, 2.242, 11.41], [8.824, 0.057, 5.73], [2.887, 4.274, 11.234], [0.57, 7.807, 11.173], [0.839, 8.266, 9.628], [1.202, 10.078, 5.822], [2.55, 5.073, 7.903], [4.798, 6.534, 8.047], [10.212, 6.44, 11.178], [3.93, 4.235, 9.977], [6.364, 1.635, 5.758], [6.607, 4.306, 10.09], [6.475, 1.238, 7.34], [7.859, 3.316, 10.382], [3.366, 1.736, 6.112], [7.773, 1.135, 8.324], [0.888, 9.844, 7.413], [3.319, 7.06, 11.506], [8.456, 7.984, 6.99], [6.737, 3.186, 5.513], [3.454, 5.544, 12.113], [7.423, 0.208, 9.605], [1.851, 8.677, 5.229], [2.626, 1.126, 21.311], [4.497, 2.708, 26.371], [5.027, 2.679, 20.734], [6.337, 1.143, 21.512], [9.918, 6.453, 21.383], [2.746, 1.56, 26.795], [6.786, 3.859, 18.806], [2.285, 5.827, 16.55], [2.744, 10.626, 25.268], [6.249, 10.624, 25.266], [1.026, 7.641, 21.074], [4.496, 3.961, 24.79], [6.233, 2.664, 16.608], [6.249, 9.251, 26.736], [9.747, 9.25, 26.748], [8.008, 9.213, 24.785], [6.188, 6.984, 19.537], [2.744, 6.812, 26.797], [4.36, 1.091, 17.32], [4.497, 1.237, 24.98], [9.744, 5.37, 25.272], [7.996, 6.489, 24.977], [6.248, 1.559, 26.794], [2.726, 10.406, 23.09], [8.045, 8.938, 22.652], [4.496, 7.959, 26.368], [4.636, 3.834, 22.644], [0.988, 9.213, 24.785], [7.999, 3.963, 24.788], [8.056, 7.405, 21.225], [2.912, 2.64, 22.612], [6.238, 5.082, 23.243], [0.996, 1.24, 24.979], [2.743, 5.372, 25.275], [4.495, 6.486, 24.982], [9.759, 1.224, 21.522], [7.178, 5.076, 21.096], [6.248, 4.001, 26.742], [6.219, 2.529, 22.999], [7.998, 1.24, 24.976], [2.88, 9.765, 16.271], [9.809, 7.873, 22.893], [0.995, 3.962, 24.792], [2.742, 9.252, 26.736], [6.246, 6.811, 26.795], [7.998, 2.707, 26.37], [6.246, 5.373, 25.272], [5.061, 2.472, 18.73], [4.497, 9.211, 24.785], [7.285, 1.307, 14.43], [2.82, 5.124, 23.106], [4.448, 9.091, 22.637], [4.628, 5.349, 21.239], [1.313, 4.11, 18.419], [8.033, 2.39, 21.2], [7.998, 7.959, 26.368], [4.409, 7.73, 21.102], [9.742, 3.999, 26.746], [7.928, 3.774, 22.706], [1.01, 9.022, 22.657], [0.993, 7.96, 26.369], [7.993, 10.321, 21.168], [9.743, 6.807, 26.797], [9.747, 10.621, 25.27], [9.746, 1.556, 26.797], [0.994, 6.487, 24.981], [2.76, 6.472, 21.494], [0.927, 2.372, 21.103], [9.724, 10.389, 23.111], [1.055, 3.72, 22.626], [2.746, 4.002, 26.747], [0.995, 2.706, 26.374], [8.126, 0.579, 17.028], [6.282, 10.278, 23.118], [8.095, 10.697, 18.65], [3.622, 7.735, 14.423], [7.307, 6.119, 12.4], [9.098, 6.641, 14.384], [4.506, 10.595, 21.258], [6.522, 0.974, 19.24], [0.987, 10.407, 21.191], [1.359, 1.276, 17.248], [4.201, 8.634, 15.723], [7.552, 4.148, 14.491], [9.769, 2.659, 22.98], [7.598, 5.983, 14.044], [2.729, 7.887, 22.95], [2.342, 9.715, 18.861], [6.398, 6.823, 14.856], [2.773, 6.285, 19.282], [2.713, 10.964, 17.794], [3.15, 1.632, 19.304], [6.209, 7.784, 22.636], [9.582, 5.171, 22.941], [9.528, 0.913, 19.314], [8.126, 9.027, 18.716], [6.192, 6.564, 21.14], [7.876, 5.794, 17.115], [5.515, 9.582, 15.263], [9.225, 5.423, 19.547], [2.599, 5.101, 18.029], [9.194, 3.48, 17.525], [8.264, 4.647, 18.281], [4.619, 7.641, 17.023], [6.501, 2.69, 14.915], [4.074, 4.096, 17.953], [5.032, 2.787, 14.13], [1.074, 5.149, 21.245]]}, "run_times": ["melt and quench of 2 cells with the learned potential PET-MAD, 64 runs (180 atoms): 2,883 to 8,793 s each on 4 vCPUs (AMD EPYC, Intel Xeon).", "r²SCAN relaxation, 114 runs (180 atoms): 167 to 1,161 s each on 16 vCPUs (AMD EPYC, Intel Xeon).", "HSE06 single point, 4 runs (180 atoms): 916 to 1,909 s each on 16 vCPUs (AMD EPYC, Intel Xeon).", "r²SCAN relaxation (180 atoms): 895 s on 16 vCPUs (AMD EPYC)."]}